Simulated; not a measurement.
{"material": "amorphous SiO₂/largely crystalline HfO₂ with an oxide layer of 75% Ba and 25% Tb", "family": "dipole layers between amorphous silica and largely crystalline hafnia", "design": {"dopant": "Tb", "codopant": "Ba", "share": 75}, "added_cations_1e14_per_cm2": {"Ba": 5.44, "Tb": 1.81}, "method": "Learned potentials made this structure. NEP89 quenched the two films, and PET-MAD relaxed them, and then, with every mass set to 25 u, melted the middle of the stack at 5000 K, held it at 3200 K for 4.5 ps, cooled it to 1400 K in 9 ps and then to 100 K, and relaxed it. r²SCAN in our DFT code at 500 eV (PAW, Γ point, dipole correction) then relaxed it for up to 12 steps, towards 0.12 eV/Å. Atoms tagged 0 stayed where the potentials put them, and those tagged 2 moved as one body. The undoped stacks' and crystalline oxides' values were calculated beforehand in our DFT code, with the same PAW files. A threshold shift is the vacuum step of a blank, which is the same stack with a layer of HfO₂, less this stack's. The learned potential is poor for open 4f shells, so it melted Y in place of Tb, and only the DFT relaxation tells the two apart. There Tb is trivalent, with its 4f electrons held in the core, so their levels are left out of the gap.", "check_against_measurements": "This method missed its check: for six elements, differences between mean shifts were 0.32 V off, where 0.25 was allowed and predicting no change gives 0.44. That supports a large change's direction, and not its size. The other quantities are unchecked. No measured shift was compared for Ba. No measured shift was compared for Tb.", "limits": "There is no silicon channel, gate metal or fixed charge, and the layer was put at the interface by hand. The potentials have no explicit long-range electrostatics. PET-MAD's energies favour large dipoles more than r²SCAN's do, so it probably exaggerates differences between layers. The slab's free faces can set its gap. The melt's height is fixed by an assumed volume for each oxide, which the added thickness mostly repeats.", "note": "This is one small glass. Its step scatters from glass to glass by 0.6 to 1.2 V, depending on the layer, so only the mean of many is a prediction. A state's shares are as our DFT code divides it among the atoms, and another division would give other shares.", "caution": "Some of these results are doubtful; see the notes after them.", "zero_of_the_shifts": "The blank only adds HfO₂ to HfO₂, which should shift nothing, yet its vacuum step lies 0.26 ± 0.05 V from that of the stack with no layer, for an unknown cause. So the zero of these shifts is unsure by about that much, and those from the blank were mostly more negative than the measured ones.", "threshold_shift_of_all_cells_V": {"mean": -1.059, "standard_error": 0.084, "cells": 127, "mean_from_the_stack_with_no_layer": -0.798}, "r2SCAN": {"vacuum_step_hafnia_less_silica_eV": -1.739, "slab_gap_eV": 4.216, "highest_filled_state_shares": {"O": 0.95, "Si": 0.02, "Hf": 0.01, "Ba": 0.01, "Tb": 0.0}, "lowest_empty_state_shares": {"O": 0.4, "Si": 0.0, "Hf": 0.6, "Ba": 0.0, "Tb": 0.0}, "threshold_shift_V": 0.637, "largest_force_left_eV_per_angstrom": 0.106, "dopants": {"Ba": {"effective_coordination_number": 5.4, "oxygen_bond_angstrom": 2.7, "share_of_its_oxygens_on_Si": 0.44, "share_of_its_oxygens_on_Hf": 0.56}, "Tb": {"effective_coordination_number": 5.08, "oxygen_bond_angstrom": 2.264, "share_of_its_oxygens_on_Si": 0.44, "share_of_its_oxygens_on_Hf": 0.44}}, "Si_O_Si_bridges": 44, "oxygens_on_one_Si": 9, "O_O_bonds": 0}, "structure_from_the_learned_potentials": {"cell_angstrom": [10.5, 10.5, 30.0], "elements": "O Si O Si O O Si Si O Si O Si O O O O Si O O O O Si Si O O O Si O O O O O Si O O O O Si O O O O Si O O Si Si Si O O O Si O O Si O O O O O O Si Si O O O O O Si Si Si Si O O O O O Hf O Hf O Hf O O O O Hf O O O Hf O O O Hf Hf O O O O O Hf O O O Hf O O O O O Hf Hf Hf Hf Hf Hf O O Hf O O O O Hf Hf O Hf O O Hf O Hf O O O O Hf Hf Hf O O O O O O Ba Ba O Ba Ba Ba Tb O O Ba O Tb O O O", "tags": "11000111100000111010100001100110101010001001010000001100100111111111110012121112111122121221121111122122122212211212212221221212222211112212121111111111111111111", "positions_angstrom": [[2.221, 10.007, 13.0], [6.847, 2.41, 11.486], [5.775, 4.204, 5.756], [0.482, 7.724, 6.399], [7.397, 4.171, 7.766], [2.876, 3.625, 10.124], [5.751, 10.212, 11.167], [2.285, 8.383, 12.655], [6.313, 3.537, 12.526], [7.151, 4.893, 6.319], [1.87, 5.605, 8.634], [2.647, 4.184, 8.645], [4.549, 8.046, 6.657], [10.038, 4.964, 7.63], [6.783, 2.576, 9.864], [7.384, 5.311, 10.367], [6.418, 6.533, 10.031], [0.224, 9.252, 5.855], [7.504, 7.756, 10.034], [6.677, 8.81, 7.77], [5.841, 1.15, 11.85], [1.114, 0.074, 6.307], [10.056, 5.0, 5.999], [2.691, 8.866, 8.56], [0.391, 0.531, 7.675], [0.716, 3.354, 11.658], [2.359, 3.405, 11.638], [0.072, 7.45, 7.975], [1.223, 1.496, 5.526], [10.06, 5.978, 10.1], [0.224, 1.056, 12.244], [8.544, 4.627, 5.495], [2.874, 9.369, 10.053], [0.797, 4.043, 5.519], [2.812, 1.92, 12.154], [3.434, 2.932, 5.81], [6.93, 10.218, 10.071], [5.918, 7.465, 7.288], [4.088, 4.281, 7.909], [10.306, 6.548, 5.517], [3.73, 7.812, 13.215], [8.363, 1.619, 7.86], [0.286, 5.98, 8.655], [9.218, 3.544, 10.335], [2.669, 10.062, 6.361], [2.302, 3.841, 16.143], [9.507, 0.617, 8.483], [7.537, 9.067, 9.115], [5.611, 6.534, 8.58], [2.092, 7.518, 6.347], [8.942, 9.605, 8.588], [4.738, 3.371, 6.713], [8.392, 1.983, 12.051], [9.902, 1.187, 9.935], [7.131, 2.637, 8.25], [1.788, 3.089, 7.772], [9.036, 5.186, 12.478], [5.706, 2.26, 7.483], [6.842, 6.506, 6.351], [1.541, 2.84, 15.18], [4.405, 9.784, 10.396], [9.884, 2.256, 11.175], [5.272, 7.673, 12.641], [5.339, 6.781, 11.261], [2.983, 4.523, 12.595], [2.406, 8.179, 11.045], [5.979, 9.113, 12.374], [1.958, 0.143, 10.432], [1.784, 0.694, 11.959], [8.936, 5.038, 10.883], [1.808, 2.898, 6.135], [3.081, 8.616, 6.995], [2.214, 2.585, 20.183], [1.989, 9.054, 24.501], [0.223, 1.517, 18.614], [5.489, 9.052, 24.497], [5.517, 5.932, 20.728], [9.384, 4.834, 17.75], [7.656, 5.71, 18.434], [3.74, 2.654, 24.063], [9.517, 0.695, 15.874], [3.696, 1.122, 20.246], [5.45, 0.02, 20.828], [4.104, 8.223, 19.166], [3.742, 4.124, 22.672], [7.241, 4.123, 22.681], [10.453, 2.199, 20.435], [1.998, 6.611, 24.446], [10.374, 6.612, 18.385], [0.239, 4.127, 22.685], [7.238, 2.65, 24.068], [1.848, 0.072, 20.82], [8.55, 2.627, 20.011], [8.988, 6.61, 24.453], [3.625, 6.775, 20.343], [0.159, 9.363, 20.2], [1.571, 7.845, 20.242], [5.629, 8.307, 16.821], [2.041, 5.365, 20.819], [1.993, 3.802, 24.493], [7.243, 1.398, 22.482], [5.581, 9.386, 18.488], [3.747, 6.652, 22.487], [0.232, 1.401, 22.487], [0.152, 4.203, 19.463], [5.492, 5.241, 22.969], [0.237, 9.372, 22.688], [7.242, 6.65, 22.491], [9.269, 0.297, 20.829], [3.738, 9.372, 22.681], [8.987, 3.801, 24.501], [8.985, 1.117, 17.654], [2.135, 4.132, 18.947], [3.74, 7.903, 24.074], [0.174, 6.292, 20.386], [0.239, 7.906, 24.081], [8.989, 5.242, 22.977], [5.342, 2.476, 20.055], [5.49, 1.358, 24.433], [7.239, 7.902, 24.077], [3.738, 1.397, 22.482], [7.119, 0.589, 18.462], [7.241, 9.37, 22.683], [5.491, 6.608, 24.447], [9.99, 8.044, 16.971], [0.238, 2.654, 24.071], [8.581, 3.066, 17.18], [5.49, 10.486, 22.964], [0.241, 6.653, 22.496], [8.987, 9.053, 24.505], [1.988, 10.489, 22.97], [5.487, 3.8, 24.494], [7.403, 6.7, 20.297], [6.917, 8.387, 19.503], [4.005, 0.35, 18.459], [8.914, 5.407, 20.933], [1.987, 1.362, 24.438], [8.988, 10.49, 22.971], [6.984, 1.425, 20.351], [1.992, 5.243, 22.971], [9.359, 7.898, 20.571], [8.985, 1.359, 24.444], [3.312, 4.898, 15.422], [9.972, 9.559, 18.293], [9.193, 5.813, 16.043], [5.963, 6.822, 13.821], [9.535, 9.629, 13.704], [1.834, 0.648, 16.572], [8.525, 8.393, 15.71], [5.705, 3.896, 17.914], [8.318, 3.404, 14.445], [3.23, 7.234, 16.695], [7.03, 6.828, 15.847], [1.194, 4.674, 17.086], [0.984, 7.752, 13.273], [0.709, 5.338, 13.723], [6.297, 4.71, 15.473], [4.928, 4.746, 13.738], [3.081, 3.069, 17.403], [1.122, 8.548, 16.138], [3.557, 5.534, 18.731]]}, "structure_after_r2SCAN": {"cell_angstrom": [10.5, 10.5, 30.0], "elements": "O Si O Si O O Si Si O Si O Si O O O O Si O O O O Si Si O O O Si O O O O O Si O O O O Si O O O O Si O O Si Si Si O O O Si O O Si O O O O O O Si Si O O O O O Si Si Si Si O O O O O Hf O Hf O Hf O O O O Hf O O O Hf O O O Hf Hf O O O O O Hf O O O Hf O O O O O Hf Hf Hf Hf Hf Hf O O Hf O O O O Hf Hf O Hf O O Hf O Hf O O O O Hf Hf Hf O O O O O O Ba Ba O Ba Ba Ba Tb O O Ba O Tb O O O", "tags": "11000111100000111010100001100110101010001001010000001100100111111111110012121112111122121221121111122122122212211212212221221212222211112212121111111111111111111", "positions_angstrom": [[2.274, 9.991, 12.999], [6.871, 2.317, 11.439], [5.775, 4.204, 5.756], [0.482, 7.724, 6.399], [7.397, 4.171, 7.766], [2.876, 3.578, 10.097], [5.72, 10.174, 11.172], [2.225, 8.377, 12.607], [6.392, 3.485, 12.428], [7.151, 4.893, 6.319], [1.87, 5.605, 8.634], [2.647, 4.184, 8.645], [4.549, 8.046, 6.657], [10.038, 4.964, 7.63], [6.757, 2.511, 9.837], [7.369, 5.293, 10.359], [6.409, 6.515, 10.022], [0.224, 9.252, 5.855], [7.502, 7.735, 10.013], [6.677, 8.81, 7.77], [5.848, 1.095, 11.882], [1.114, 0.074, 6.307], [10.056, 5.0, 5.999], [2.691, 8.866, 8.56], [0.391, 0.531, 7.675], [0.693, 3.309, 11.604], [2.334, 3.376, 11.599], [0.072, 7.45, 7.975], [1.223, 1.496, 5.526], [10.044, 5.942, 10.091], [0.225, 1.022, 12.248], [8.544, 4.627, 5.495], [2.876, 9.383, 10.039], [0.797, 4.043, 5.519], [2.818, 1.906, 12.124], [3.434, 2.932, 5.81], [6.959, 10.175, 10.136], [5.918, 7.465, 7.288], [4.088, 4.281, 7.909], [10.306, 6.548, 5.517], [3.63, 7.729, 13.22], [8.363, 1.619, 7.86], [0.286, 5.98, 8.655], [9.169, 3.493, 10.34], [2.669, 10.062, 6.361], [2.324, 3.509, 15.862], [9.507, 0.617, 8.483], [7.537, 9.067, 9.115], [5.611, 6.534, 8.58], [2.092, 7.518, 6.347], [8.942, 9.605, 8.588], [4.738, 3.371, 6.713], [8.396, 1.841, 11.982], [9.933, 1.158, 9.924], [7.131, 2.637, 8.25], [1.788, 3.089, 7.772], [9.035, 5.145, 12.455], [5.706, 2.26, 7.483], [6.842, 6.506, 6.351], [1.619, 2.507, 14.869], [4.41, 9.825, 10.325], [9.892, 2.212, 11.158], [5.174, 7.602, 12.625], [5.301, 6.746, 11.229], [2.934, 4.532, 12.512], [2.474, 8.167, 11.017], [5.871, 9.054, 12.372], [1.934, 0.119, 10.45], [1.786, 0.68, 11.975], [8.918, 4.998, 10.866], [1.808, 2.898, 6.135], [3.081, 8.616, 6.995], [2.222, 2.33, 19.872], [1.994, 8.779, 24.162], [0.244, 1.205, 18.28], [5.494, 8.777, 24.158], [5.527, 5.645, 20.395], [9.392, 4.543, 17.517], [7.655, 5.505, 18.077], [3.745, 2.379, 23.724], [9.41, 0.478, 15.527], [3.699, 0.869, 19.917], [5.457, -0.242, 20.488], [4.139, 7.938, 18.826], [3.747, 3.849, 22.333], [7.246, 3.848, 22.342], [10.511, 1.897, 20.102], [2.003, 6.336, 24.106], [10.432, 6.312, 18.081], [0.244, 3.852, 22.346], [7.244, 2.375, 23.729], [1.84, -0.175, 20.483], [8.586, 2.357, 19.74], [8.994, 6.335, 24.114], [3.635, 6.499, 19.999], [0.173, 9.085, 19.833], [1.596, 7.582, 19.916], [5.79, 8.162, 16.582], [2.059, 5.09, 20.489], [1.998, 3.528, 24.154], [7.248, 1.122, 22.142], [5.619, 9.176, 18.26], [3.753, 6.377, 22.148], [0.237, 1.126, 22.148], [0.164, 3.911, 19.164], [5.497, 4.966, 22.63], [0.242, 9.097, 22.348], [7.247, 6.375, 22.151], [9.29, 0.001, 20.488], [3.743, 9.097, 22.341], [8.992, 3.526, 24.162], [8.992, 0.812, 17.342], [2.142, 3.863, 18.625], [3.746, 7.628, 23.735], [0.198, 6.022, 20.07], [0.244, 7.63, 23.742], [8.994, 4.967, 22.638], [5.347, 2.217, 19.753], [5.496, 1.083, 24.094], [7.245, 7.627, 23.738], [3.743, 1.122, 22.142], [7.128, 0.337, 18.163], [7.247, 9.094, 22.344], [5.496, 6.333, 24.108], [10.132, 7.7, 16.615], [0.243, 2.379, 23.732], [8.579, 2.786, 16.952], [5.495, 10.211, 22.625], [0.246, 6.378, 22.156], [8.992, 8.778, 24.166], [1.993, 10.214, 22.631], [5.492, 3.525, 24.155], [7.407, 6.435, 19.979], [6.927, 8.151, 19.285], [4.009, 0.088, 18.147], [8.921, 5.138, 20.586], [1.993, 1.087, 24.099], [8.993, 10.215, 22.632], [7.005, 1.194, 20.036], [1.998, 4.968, 22.632], [9.383, 7.628, 20.218], [8.991, 1.084, 24.105], [3.357, 4.597, 15.239], [10.014, 9.251, 17.898], [9.29, 5.528, 15.802], [5.869, 6.734, 13.781], [9.211, 9.545, 13.317], [1.88, 0.318, 16.204], [8.7, 8.085, 15.33], [5.676, 3.632, 17.602], [8.403, 3.214, 14.311], [3.474, 6.983, 16.366], [7.141, 6.598, 15.695], [1.172, 4.309, 16.772], [0.834, 7.806, 13.066], [0.718, 5.398, 13.662], [6.342, 4.525, 15.287], [4.951, 4.629, 13.574], [3.09, 2.744, 17.134], [1.325, 8.149, 15.894], [3.57, 5.262, 18.399]]}, "notes_on_the_results": {"known_limit": "Where our DFT code holds a lanthanide's 4f shell in the core, it uses pslibrary's PAW files with an added f projector. That projector was set by agreement with VASP, so a repeat in VASP isn't wholly independent. "}, "run_times": ["melt and quench of 2 cells with the learned potential PET-MAD, 64 runs (161 atoms): 2,252 to 5,806 s each on 4 vCPUs (AMD EPYC, Intel Xeon).", "r²SCAN relaxation in our DFT code, 127 runs (161 atoms): 147 to 1,047 s each on 16 vCPUs (AMD EPYC, Intel Xeon).", "HSE06 single point in our DFT code, 4 runs (161 atoms): 501 to 868 s each on 16 vCPUs (AMD EPYC, Intel Xeon)."]}